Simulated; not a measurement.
{"formula": "La3N2Cl3", "space_group": "Cmcm", "property": "spin–orbit splittings at the band edges", "method": {"name": "r²SCAN with spin–orbit coupling", "program": "dft", "known_error": "In our tests on 11 semiconductors with no atom heavier than tellurium, r²SCAN's split-off energies were typically 5% under the measured ones (in Carrier and Wei, arXiv:cond-mat/0403409), while its gaps are usually too narrow, and its spin splittings have had only one test against measurement (Sakano et al., arXiv:1205.3005)."}, "notes": ["The bands, and so the gap, were made self-consistent with spin–orbit coupling, with no atom moved.", "The crystal has an inversion, which with time reversal keeps every level twofold, so no band's spins are split.", "Coordinates of k are in the reciprocal axes of the conventional cell.", "The remaining notes are on the crystal's structure and ground state.", "The gap in r²SCAN+rVV10 is typically 20 to 30% too narrow, by our tests."], "caution": "The crystal's structure or ground state is in some doubt; see the notes after the results.", "structure": {"cell": {"a": 3.947, "b": 13.314, "c": 13.571}, "sites": [["La", "4c", 0, 0.2003, 0.25], ["La", "8f", 0, 0.1456, 0.5394], ["N", "8f", 0, 0.2638, 0.0881], ["Cl", "4c", 0, 0.8606, 0.25], ["Cl", "8f", 0, 0.449, 0.6202]], "relaxed_in": "r²SCAN+rVV10", "starting_structure": "a calculated one from the Alexandria database"}, "values": {"r²SCAN_gap_without_the_coupling_eV": 1.61, "r²SCAN_gap_with_the_coupling_eV": 1.61, "valence_top_at": "near k = (0.53, 0, 0)", "conduction_bottom_at": "zone-boundary point k = (0, 1, 0)", "valence_spin_splitting_meV": 0, "valence_spin_splitting_coefficient_α_eV_Å": 0, "conduction_spin_splitting_meV": 0, "conduction_spin_splitting_coefficient_α_eV_Å": 0}, "ground_state": {"method": "r²SCAN+rVV10", "program": "dft", "energy_above_hull_meV_per_atom": 39, "magnetic_order": "none"}, "notes_on_the_results": {"notes": ["Without the coupling, neither edge is a threefold level that lies clear of the other bands, so no split-off energy is given.", "The remaining notes are on the crystal's structure and ground state.", "The crystal's strongest bonds, judged by their lengths, formed layers before its relaxation, and now form a three-dimensional network."]}, "run_times": {"this_property": ["r²SCAN single point (16 atoms, 24 k-points): 9 s on 4 vCPUs (AMD EPYC).", "r²SCAN single point (16 atoms, 180 k-points): 9 s on 16 vCPUs (AMD EPYC).", "r²SCAN single point with band energies (16 atoms, 24 k-points, bands at 83 k-points): 11 s on 16 vCPUs (AMD EPYC).", "r²SCAN single point with band energies, 2 runs (16 atoms, 24 k-points): 18 s (bands at 24 k-points) and 53 s (bands at 10 k-points) on 4 vCPUs.", "r²SCAN+SOC single point with band energies (16 atoms, 24 k-points, with a search for the band edges over many further k-points): 24 s on 16 vCPUs (AMD EPYC).", "Together these used 17 vCPU-minutes."]}}